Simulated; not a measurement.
{"formula": "Cs2AgGa3F12", "space_group": "R-3m", "property": "band gap", "method": {"name": "HSE06, without phonons or spin–orbit coupling, but for the values that name the coupling", "program": "dft"}, "structure": {"cell": {"a": 7.357, "c": 18.284}, "sites": [["Cs", "6c", 0, 0, 0.3836], ["Ag", "3a", 0, 0, 0], ["Ga", "9d", 0.5, 0, 0.5], ["F", "18h", 0.1274, 0.8726, 0.1649], ["F", "18h", 0.1642, 0.8358, 0.7331]], "relaxed_in": "r²SCAN", "starting_structure": "a calculated one from the Alexandria database"}, "values": {"band_gap_eV": 4.86, "gap_type": "direct", "valence_top_at": "Γ", "conduction_bottom_at": "Γ", "least_direct_gap_eV": 4.86, "band_gap_with_spin_orbit_eV": 4.76}, "ground_state": {"method": "r²SCAN", "program": "dft", "energy_above_hull_meV_per_atom": 0, "band_gap_eV": 3.35, "magnetic_order": "none"}, "notes_on_the_results": {"notes": ["The gap with spin–orbit coupling is HSE06's, less the 0.10 eV that the coupling takes from the gap in r²SCAN on this structure."], "on_the_method": {"known_error": "In our tests on ten ionic halides to which it gave 4 to 6 eV, HSE06 was 1.1 to 2.6 eV narrower than the measured band gap."}}, "run_times": {"this_property": ["HSE06 single point with band energies (18 atoms, 16 k-points, bands at 2 k-points): 17 s on 16 vCPUs (AMD EPYC).", "r²SCAN+SOC single point with band energies (18 atoms, 3×3×3 k-mesh, with a search for the band edges over many further k-points): 11 s on 16 vCPUs (AMD EPYC).", "Together these used 7.5 vCPU-minutes.", "Of these, the runs added for a study of the band edges with spin–orbit coupling (methods run: r²SCAN+SOC) used 2.9 vCPU-minutes.", "A calculation may also rest on runs that weren't added for it."]}}